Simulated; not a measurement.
{"formula": "Mg4MnSe5", "space_group": "Cm", "property": "dielectric response", "method": {"name": "r²SCAN+rVV10 finite displacements for the vibrations and the Born charges, by forces and Berry phases, and HSE06 perturbation theory for the electronic permittivity, at 0 K, in its magnetic order and averaged over that order's domains", "program": "dft", "known_error": "In our tests of this method on magnetic insulators in which HSE06 gave a value, most of them with a U, the electronic permittivity was typically 5% from the measured one (12 crystals, whose mean errors reached 10%), and the static one typically 7% (15, many measured at room temperature, whose mean errors reached 21%)."}, "notes": ["The indices and the reflectance, at normal incidence, hold well below the gap and above the vibrations, and the polarisability is by Clausius and Mossotti's relation. A single permittivity is a mean over directions, and the single index and the reflectance follow from the mean electronic permittivity. The principal indices are listed lowest first, and the birefringence is their spread.", "Tensors have x along a and y in the plane of a and b, and a Born tensor is that of the atom at its site's listed position, with a row for each direction of the field. An element's sites are numbered in the structure's order.", "The listed frequencies are harmonic, at Γ and transverse, with each degenerate set given once. Stability away from Γ wasn't calculated.", "The static permittivity is for a cell that keeps its shape, so it leaves out any part from a piezoelectric strain.", "The remaining notes are on the crystal's structure and ground state.", "Without a U, the gap in r²SCAN+rVV10 of a compound with moments on an open d shell can be several times too narrow.", "r²SCAN+rVV10 can choose the wrong magnetic order, or give one to a crystal that really has none."], "caution": "Some of these results are doubtful; see the notes after them.", "structure": {"cell": {"a": 13.866, "b": 4.176, "c": 10.239, "beta": 119.54}, "sites": [["Mg", "2a", 0, 0, 0], ["Mg", "2a", 0.2008, 0, 0.8012], ["Mg", "2a", 0.399, 0, 0.597], ["Mg", "2a", 0.598, 0, 0.3986], ["Mn", "2a", 0.7988, 0, 0.1988], ["Se", "2a", 0.2016, 0, 0.0529], ["Se", "2a", 0.4003, 0, 0.8486], ["Se", "2a", 0.6, 0, 0.6503], ["Se", "2a", 0.798, 0, 0.446], ["Se", "2a", 0.9969, 0, 0.2483]], "relaxed_in": "r²SCAN+rVV10", "starting_structure": "a guess, made by putting other elements into another crystal's structure, and relaxing or resizing it with learned potentials"}, "values": {"static_permittivity": 6.82, "electronic_permittivity": 4.45, "ionic_permittivity": 2.37, "refractive_index": 2.11, "principal_refractive_indices": [2.104, 2.108, 2.115], "birefringence": 0.01, "reflectance_below_the_gap": 0.127, "electronic_polarisability_Å3_per_formula_unit": 32.9, "static_permittivity_tensor": [[6.82, 0, -0.01], [0, 6.83, 0], [-0.01, 0, 6.81]], "electronic_permittivity_tensor": [[4.44, 0, -0.01], [0, 4.47, 0], [-0.01, 0, 4.43]], "born_charges_e": [{"site": "Mg1", "mean": 1.91, "tensor": [[1.97, 0, -0.09], [0, 1.88, 0], [0.12, 0, 1.88]]}, {"site": "Mg2", "mean": 1.91, "tensor": [[1.87, 0, 0.03], [0, 1.87, 0], [-0.05, 0, 2.01]]}, {"site": "Mg3", "mean": 1.91, "tensor": [[1.85, 0, -0.01], [0, 1.88, 0], [0.06, 0, 2.01]]}, {"site": "Mg4", "mean": 1.91, "tensor": [[1.97, 0, 0.13], [0, 1.88, 0], [-0.08, 0, 1.88]]}, {"site": "Mn", "mean": 1.79, "tensor": [[1.76, 0, -0.06], [0, 1.95, 0], [-0.05, 0, 1.65]]}, {"site": "Se1", "mean": -1.88, "tensor": [[-1.72, 0, -0.04], [0, -2.13, 0], [-0.07, 0, -1.79]]}, {"site": "Se2", "mean": -1.91, "tensor": [[-1.89, 0, 0.05], [0, -1.88, 0], [-0.02, 0, -1.96]]}, {"site": "Se3", "mean": -1.91, "tensor": [[-1.87, 0, -0.06], [0, -1.88, 0], [0, 0, -1.97]]}, {"site": "Se4", "mean": -1.88, "tensor": [[-1.9, 0, 0.09], [0, -1.78, 0], [0.1, 0, -1.95]]}, {"site": "Se5", "mean": -1.86, "tensor": [[-2.04, 0, -0.04], [0, -1.78, 0], [-0.01, 0, -1.75]]}], "infrared_active_frequencies_cm-1": [59, 66, 67, 67, 77, 79, 91, 96, 139, 142, 159, 161, 216, 217, 220, 273, 273, 274, 274, 276, 277, 277, 279, 285, 295, 307, 318], "permittivity_that_each_adds": [0.0, 0.0, 0.0, 0.0, 0.0, 0.0, 0.0, 0.0, 0.0, 0.0, 0.0, 0.0, 0.16, 0.15, 0.18, 0.01, 0.01, 0.03, 0.01, 0.24, 0.36, 0.6, 0.33, 0.23, 0.04, 0.01, 0.0], "other_optical_frequencies_cm-1": [], "highest_polar_longitudinal_frequency_cm-1": 341}, "ground_state": {"method": "r²SCAN+rVV10", "program": "dft", "energy_above_hull_meV_per_atom": 29, "magnetic_order": "antiferromagnetic"}, "notes_on_the_results": {"notes": ["Those differ slightly, which adds to the error of any difference between the runs, and can by itself fail a check.", "Perturbation theory here doesn't take r²SCAN with spin, so the electronic permittivity is HSE06's, on the same structure. The field's k-mesh was a little too coarse. So HSE06's response is corrected by half of the change that PBEsol+U shows from that mesh to a converged one, since HSE06's electronic permittivity changed by about that share in our tests. Uncorrected, the mean electronic permittivity is 4.39.", "Of the 2.37 that the ions add to the mean permittivity, 0.60 comes from the vibration at 277 cm⁻¹ (kinetic energy 76% Mg and 24% Se), 0.36 from that at 277 cm⁻¹ (78% Mg and 22% Se) and 0.33 from that at 279 cm⁻¹ (78% Mg and 22% Se). The lowest vibration that adds 0.1 or more is at 216 cm⁻¹ (56% Mn and 44% Se), and adds 0.16. The polar vibrations' mean frequency, weighted by what each adds and taken over inverse squares, is 262 cm⁻¹.", "The lowest optical vibration's kinetic energy is 60% Se and 34% Mn, and the highest one's 90% Mg.", "For comparison, the crystal was relaxed again and calculated wholly in PBEsol, with a U of 3.9 eV on Mn, without dispersion forces. Its volume there is 1.0% larger. Its gap on the k-mesh is then 2.35 eV. That gives a mean electronic permittivity of 4.97 and a static one of 7.43, with the lowest vibration at 56 cm⁻¹. That relaxation, and any run in PBEsol with phonons or Berry phases, count in this record's times, but not in its values."]}, "run_times": {"this_property": ["r²SCAN+rVV10 finite-difference Γ-point phonons with their ground state (20 atoms, 36 k-points, spin-polarised): 18 min on 16 vCPUs (Intel Xeon).", "r²SCAN+rVV10 single point with Berry-phase polarisation, 61 runs (20 atoms, 48 k-points, spin-polarised): 21 to 94 s each on 16 vCPUs, summing to 55 min.", "HSE06 single point (20 atoms, 12 k-points, spin-polarised): 93 s on 16 vCPUs (Intel Xeon).", "HSE06 DFPT permittivity and Born charges with their ground state (20 atoms, 12 k-points, spin-polarised): 55 min on 32 vCPUs (Intel Xeon).", "PBEsol+U single point (20 atoms, 24 k-points, spin-polarised): 41 s on 4 vCPUs (Intel Xeon).", "PBEsol+U single point, 2 runs (20 atoms, 80 k-points, spin-polarised): 23 to 44 s each on 16 vCPUs.", "PBEsol+U single point with band energies, 4 runs (20 atoms, 80 k-points, spin-polarised): from 38 s (bands at 7 k-points) to 1.8 min (bands at 106 k-points) on 16 vCPUs (Intel Xeon), summing to 4.9 min.", "PBEsol+U DFPT permittivity and Born charges with their ground state (20 atoms, 12 k-points, spin-polarised): 4.3 min on 16 vCPUs (Intel Xeon).", "PBEsol+U DFPT permittivity and Born charges with their ground state (20 atoms, 36 k-points, further k-points of its own for the field's response, spin-polarised): 3.5 min on 16 vCPUs (Intel Xeon).", "PBEsol+U relaxation (20 atoms, 24 k-points, spin-polarised, 4 steps): 33 s on 16 vCPUs (Intel Xeon).", "PBEsol+U DFPT Γ-point phonons, permittivity and Born charges with their ground state (20 atoms, 36 k-points, further k-points of its own for the field's response, spin-polarised): 6.6 min on 16 vCPUs (Intel Xeon).", "Together these used 55 vCPU-hours."]}}